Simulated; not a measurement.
{"series": "A molecule breaks one of its bonds on a bare surface (the surface: bare Ge(111), with adatoms and rest atoms (2×2))", "what_changes": "the etchant", "about": "These values are gathered from the members' own records, and the series may have further members that aren't given here. A pair of members is compared in the methods that have both. The methods disagree on it if two put it in opposite orders, each by more than any stated margin, and it's otherwise too close to tell if one is within that margin. Signs are counted likewise. A percentage is null where the mean size is within the margin. Agreement between methods doesn't show that they're right.", "quantities": [{"quantity": "the barrier from the lowest earlier minimum on the surface to the saddle, in eV", "methods_and_checks": ["Plane-wave PAW DFT on slabs in VASP 6.6.1, with no zero-point terms. A learned potential proposed the structures, r²SCAN+rVV10 converged them, and any other method is a single point on those. This sort of step hasn't been checked against measurements. Where 17 saddles from the same search were set against experiments, mostly for small molecules on silicon and metals, r²SCAN+rVV10's energy from the gas was off by 0.38 eV on average (70% of their mean size), and too low in 16. These checks, and any counts of repeated searches, are from calculations in our DFT code, another code. The quickest 26 of 28 steps that were searched afresh in both codes had the same sort of outcome, though in one a search found only a part of the path. Their r²SCAN+rVV10 barriers and other energies differed by a mean 0.018 eV (under 2%), and by at most 0.05 eV but for two reaction energies (0.13 and 0.28 eV), whose searches probably found different products. The other 2 weren't compared. RPBE has no dispersion term, so can put a state that dispersion binds, as it does a large adsorbed molecule, far too high. The methods' agreement is therefore also counted without it."], "members": [{"member": "Br₂", "note": "A path with no barrier was found."}, {"member": "CF₃I", "note": "Its own record lists a doubt.", "r²SCAN+rVV10": 0.53, "HSE06-D3(BJ)": 0.63, "rev-vdW-DF2": 0.51, "RPBE": 0.71}, {"member": "CH₂F₂", "note": "Its own record lists a doubt.", "r²SCAN+rVV10": 1.18, "HSE06-D3(BJ)": 1.41, "rev-vdW-DF2": 1.19, "RPBE": 1.34}, {"member": "CH₃Cl", "note": "Its own record lists a doubt.", "r²SCAN+rVV10": 0.7, "HSE06-D3(BJ)": 0.83, "rev-vdW-DF2": 0.72, "RPBE": 0.71}, {"member": "COF₂", "note": "Other bonds changed too, so its value isn't this step's."}, {"member": "ClF₃", "note": "A path with no barrier was found."}, {"member": "Cl₂", "note": "A path with no barrier was found."}, {"member": "F₂", "note": "A path with no barrier was found."}, {"member": "PF₃", "note": "Its own record lists a doubt. DFT also followed a path whose top lies 0.32 eV lower. It was passed over for a side reaction or for its product, so there may be an easier way.", "r²SCAN+rVV10": 1.02, "HSE06-D3(BJ)": 1.14, "rev-vdW-DF2": 1.05, "RPBE": 1.14}, {"member": "SF₄", "note": "Its own record lists a doubt.", "r²SCAN+rVV10": 0.07, "HSE06-D3(BJ)": 0.15, "rev-vdW-DF2": 0.06, "RPBE": 0.17}, {"member": "XeF₂", "note": "No saddle was found, and the barrier is unknown."}], "agreement": {"margin": 0.03, "all methods but RPBE": {"on_each_member's_sign": {"agree": 5, "disagree": 0}, "on_each_pair's_order": {"agree": 10, "disagree": 0}}, "all methods": {"on_each_member's_sign": {"agree": 5, "disagree": 0}, "on_each_pair's_order": {"agree": 9, "disagree": 0, "too_close_to_tell": 1}}, "HSE06-D3(BJ) against r²SCAN+rVV10": {"on_each_member's_sign": {"agree": 5, "disagree": 0}, "on_each_pair's_order": {"agree": 10, "disagree": 0}, "mean_difference": 0.132, "mean_absolute_difference_as_percent_of_the_mean_size": 18.9, "mean_absolute_difference_in_changes_between_members_as_percent_of_their_mean_size": 12.2}, "rev-vdW-DF2 against r²SCAN+rVV10": {"on_each_member's_sign": {"agree": 5, "disagree": 0}, "on_each_pair's_order": {"agree": 10, "disagree": 0}, "mean_difference": 0.006, "mean_absolute_difference_as_percent_of_the_mean_size": 2.6, "mean_absolute_difference_in_changes_between_members_as_percent_of_their_mean_size": 4.8}, "RPBE against r²SCAN+rVV10": {"on_each_member's_sign": {"agree": 5, "disagree": 0}, "on_each_pair's_order": {"agree": 9, "disagree": 0, "too_close_to_tell": 1}, "mean_difference": 0.114, "mean_absolute_difference_as_percent_of_the_mean_size": 16.3, "mean_absolute_difference_in_changes_between_members_as_percent_of_their_mean_size": 14.8}}}, {"quantity": "the largest rise on the whole way from the reactants to the products, any desorption included, in eV", "methods_and_checks": ["Plane-wave PAW DFT on slabs in VASP 6.6.1, with no zero-point terms. A learned potential proposed the structures, r²SCAN+rVV10 converged them, and any other method is a single point on those. This sort of step hasn't been checked against measurements. Where 17 saddles from the same search were set against experiments, mostly for small molecules on silicon and metals, r²SCAN+rVV10's energy from the gas was off by 0.38 eV on average (70% of their mean size), and too low in 16. These checks, and any counts of repeated searches, are from calculations in our DFT code, another code. The quickest 26 of 28 steps that were searched afresh in both codes had the same sort of outcome, though in one a search found only a part of the path. Their r²SCAN+rVV10 barriers and other energies differed by a mean 0.018 eV (under 2%), and by at most 0.05 eV but for two reaction energies (0.13 and 0.28 eV), whose searches probably found different products. The other 2 weren't compared. RPBE has no dispersion term, so can put a state that dispersion binds, as it does a large adsorbed molecule, far too high. The methods' agreement is therefore also counted without it."], "members": [{"member": "Br₂", "note": "A path with no barrier was found. The rise from the adsorbed complex is unknown."}, {"member": "CF₃I", "note": "Its own record lists a doubt.", "r²SCAN+rVV10": 0.53, "HSE06-D3(BJ)": 0.63, "rev-vdW-DF2": 0.51, "RPBE": 0.71}, {"member": "CH₂F₂", "note": "Its own record lists a doubt.", "r²SCAN+rVV10": 1.18, "HSE06-D3(BJ)": 1.41, "rev-vdW-DF2": 1.19, "RPBE": 1.43}, {"member": "CH₃Cl", "note": "Its own record lists a doubt.", "r²SCAN+rVV10": 0.7, "HSE06-D3(BJ)": 0.83, "rev-vdW-DF2": 0.72, "RPBE": 0.88}, {"member": "COF₂", "note": "Other bonds changed too, so its value isn't this step's."}, {"member": "ClF₃", "note": "No saddle was found. Its own record lists a doubt.", "r²SCAN+rVV10": 0.0}, {"member": "Cl₂", "note": "No saddle was found. Its own record lists a doubt.", "r²SCAN+rVV10": 0.0}, {"member": "F₂", "note": "No saddle was found. Its own record lists a doubt. Its path starts with one bond already parted, for which no saddle was located.", "r²SCAN+rVV10": 0.0}, {"member": "PF₃", "note": "Its own record lists a doubt.", "r²SCAN+rVV10": 1.02, "HSE06-D3(BJ)": 1.14, "rev-vdW-DF2": 1.05, "RPBE": 1.27}, {"member": "SF₄", "note": "Its own record lists a doubt.", "r²SCAN+rVV10": 0.07, "HSE06-D3(BJ)": 0.15, "rev-vdW-DF2": 0.06, "RPBE": 0.21}, {"member": "XeF₂", "note": "No saddle was found, and the barrier is unknown."}], "agreement": {"margin": 0.03, "all methods but RPBE": {"on_each_member's_sign": {"agree": 5, "disagree": 0}, "on_each_pair's_order": {"agree": 10, "disagree": 0}}, "all methods": {"on_each_member's_sign": {"agree": 5, "disagree": 0}, "on_each_pair's_order": {"agree": 10, "disagree": 0}}, "HSE06-D3(BJ) against r²SCAN+rVV10": {"on_each_member's_sign": {"agree": 5, "disagree": 0}, "on_each_pair's_order": {"agree": 10, "disagree": 0}, "mean_difference": 0.132, "mean_absolute_difference_as_percent_of_the_mean_size": 18.9, "mean_absolute_difference_in_changes_between_members_as_percent_of_their_mean_size": 12.2}, "rev-vdW-DF2 against r²SCAN+rVV10": {"on_each_member's_sign": {"agree": 5, "disagree": 0}, "on_each_pair's_order": {"agree": 10, "disagree": 0}, "mean_difference": 0.006, "mean_absolute_difference_as_percent_of_the_mean_size": 2.6, "mean_absolute_difference_in_changes_between_members_as_percent_of_their_mean_size": 4.8}, "RPBE against r²SCAN+rVV10": {"on_each_member's_sign": {"agree": 5, "disagree": 0}, "on_each_pair's_order": {"agree": 10, "disagree": 0}, "mean_difference": 0.2, "mean_absolute_difference_as_percent_of_the_mean_size": 28.6, "mean_absolute_difference_in_changes_between_members_as_percent_of_their_mean_size": 10.7}}}, {"quantity": "the saddle's energy from the gas, in eV", "methods_and_checks": ["Plane-wave PAW DFT on slabs in VASP 6.6.1, with no zero-point terms. A learned potential proposed the structures, r²SCAN+rVV10 converged them, and any other method is a single point on those. This sort of step hasn't been checked against measurements. Where 17 saddles from the same search were set against experiments, mostly for small molecules on silicon and metals, r²SCAN+rVV10's energy from the gas was off by 0.38 eV on average (70% of their mean size), and too low in 16. These checks, and any counts of repeated searches, are from calculations in our DFT code, another code. The quickest 26 of 28 steps that were searched afresh in both codes had the same sort of outcome, though in one a search found only a part of the path. Their r²SCAN+rVV10 barriers and other energies differed by a mean 0.018 eV (under 2%), and by at most 0.05 eV but for two reaction energies (0.13 and 0.28 eV), whose searches probably found different products. The other 2 weren't compared. RPBE has no dispersion term, so can put a state that dispersion binds, as it does a large adsorbed molecule, far too high. The methods' agreement is therefore also counted without it."], "members": [{"member": "Br₂", "note": "A path with no barrier was found."}, {"member": "CF₃I", "note": "Its own record lists a doubt.", "r²SCAN+rVV10": 0.1, "HSE06-D3(BJ)": 0.13, "rev-vdW-DF2": 0.07, "RPBE": 0.64}, {"member": "CH₂F₂", "note": "Its own record lists a doubt.", "r²SCAN+rVV10": 0.97, "HSE06-D3(BJ)": 1.18, "rev-vdW-DF2": 0.99, "RPBE": 1.43}, {"member": "CH₃Cl", "note": "Its own record lists a doubt.", "r²SCAN+rVV10": 0.34, "HSE06-D3(BJ)": 0.42, "rev-vdW-DF2": 0.37, "RPBE": 0.88}, {"member": "COF₂", "note": "Its own record lists a doubt.", "r²SCAN+rVV10": -0.07, "HSE06-D3(BJ)": 0.18, "rev-vdW-DF2": -0.02, "RPBE": 0.56}, {"member": "ClF₃", "note": "A path with no barrier was found."}, {"member": "Cl₂", "note": "A path with no barrier was found."}, {"member": "F₂", "note": "A path with no barrier was found."}, {"member": "PF₃", "note": "Its own record lists a doubt.", "r²SCAN+rVV10": 0.7, "HSE06-D3(BJ)": 0.75, "rev-vdW-DF2": 0.75, "RPBE": 1.27}, {"member": "SF₄", "note": "Its own record lists a doubt.", "r²SCAN+rVV10": -0.4, "HSE06-D3(BJ)": -0.21, "rev-vdW-DF2": -0.39, "RPBE": 0.21}, {"member": "XeF₂", "note": "No saddle was found, and the barrier is unknown."}], "agreement": {"margin": 0.03, "all methods but RPBE": {"on_each_member's_sign": {"agree": 5, "disagree": 1}, "on_each_pair's_order": {"agree": 14, "disagree": 1}}, "all methods": {"on_each_member's_sign": {"agree": 4, "disagree": 2}, "on_each_pair's_order": {"agree": 14, "disagree": 1}}, "HSE06-D3(BJ) against r²SCAN+rVV10": {"on_each_member's_sign": {"agree": 5, "disagree": 1}, "on_each_pair's_order": {"agree": 14, "disagree": 1}, "mean_difference": 0.135, "mean_absolute_difference_as_percent_of_the_mean_size": 31.4, "mean_absolute_difference_in_changes_between_members_as_percent_of_their_mean_size": 18.0}, "rev-vdW-DF2 against r²SCAN+rVV10": {"on_each_member's_sign": {"agree": 5, "disagree": 0, "too_close_to_tell": 1}, "on_each_pair's_order": {"agree": 15, "disagree": 0}, "mean_difference": 0.0217, "mean_absolute_difference_as_percent_of_the_mean_size": 7.4, "mean_absolute_difference_in_changes_between_members_as_percent_of_their_mean_size": 5.6}, "RPBE against r²SCAN+rVV10": {"on_each_member's_sign": {"agree": 4, "disagree": 2}, "on_each_pair's_order": {"agree": 15, "disagree": 0}, "mean_difference": 0.558, "mean_absolute_difference_as_percent_of_the_mean_size": 129.8, "mean_absolute_difference_in_changes_between_members_as_percent_of_their_mean_size": 11.6}}}, {"quantity": "the reaction energy, in eV", "methods_and_checks": ["Plane-wave PAW DFT on slabs in VASP 6.6.1, with no zero-point terms. A learned potential proposed the structures, r²SCAN+rVV10 converged them, and any other method is a single point on those. This sort of step hasn't been checked against measurements. Where 17 saddles from the same search were set against experiments, mostly for small molecules on silicon and metals, r²SCAN+rVV10's energy from the gas was off by 0.38 eV on average (70% of their mean size), and too low in 16. These checks, and any counts of repeated searches, are from calculations in our DFT code, another code. The quickest 26 of 28 steps that were searched afresh in both codes had the same sort of outcome, though in one a search found only a part of the path. Their r²SCAN+rVV10 barriers and other energies differed by a mean 0.018 eV (under 2%), and by at most 0.05 eV but for two reaction energies (0.13 and 0.28 eV), whose searches probably found different products. The other 2 weren't compared. RPBE has no dispersion term, so can put a state that dispersion binds, as it does a large adsorbed molecule, far too high. The methods' agreement is therefore also counted without it. A member's note names its product. In a plain one just one of the gas's bonds has parted, no halogen has taken the site of one of the surface's anions, and no two of those have bonded. A product that has reacted further can lie far lower, and so doesn't compare with plain ones."], "members": [{"member": "Br₂", "note": "Its own record lists a doubt. Its path ends as 2 Br (each on 1 Ge).", "r²SCAN+rVV10": -3.63, "HSE06-D3(BJ)": -3.74, "rev-vdW-DF2": -3.2, "RPBE": -2.8}, {"member": "CF₃I", "note": "Its own record lists a doubt. Its path ends as CF₃ (on 1 Ge) + I (on 1 Ge). It's to the lowest product found, which is at another bond or site than the path. The path's own is -2.07 eV in r²SCAN+rVV10. The lowest product found with no other bond of the gas parted is CF₃ (on 1 Ge) + I (on 1 Ge), with the surface's Ge54–Ge74 parted.", "r²SCAN+rVV10": -2.48, "HSE06-D3(BJ)": -2.62, "rev-vdW-DF2": -2.09, "RPBE": -1.41}, {"member": "CH₂F₂", "note": "Its own record lists a doubt. Its path ends as CH₂F (on 1 Ge) + F (on 1 Ge).", "r²SCAN+rVV10": -1.5, "HSE06-D3(BJ)": -1.46, "rev-vdW-DF2": -1.21, "RPBE": -0.9}, {"member": "CH₃Cl", "note": "Its own record lists a doubt. Its path ends as CH₃ (on 1 Ge) + Cl (on 1 Ge).", "r²SCAN+rVV10": -2.08, "HSE06-D3(BJ)": -2.12, "rev-vdW-DF2": -1.72, "RPBE": -1.4}, {"member": "COF₂", "note": "Its own record lists a doubt. Its path ends as COF (on 1 Ge) + F (on 1 Ge).", "r²SCAN+rVV10": -1.57, "HSE06-D3(BJ)": -1.46, "rev-vdW-DF2": -1.33, "RPBE": -1.02}, {"member": "ClF₃", "note": "Its own record lists a doubt. Its path ends as ClF (near the surface, with no covalent bond to it) + 2 F (each on 1 Ge). That has reacted further, for -5.75 eV in r²SCAN+rVV10, and the value is to the lowest product found that hasn't. The lowest product found with no other bond of the gas parted is ClF₂ (on 1 Ge) + F (on 1 Ge).", "r²SCAN+rVV10": -5.17, "HSE06-D3(BJ)": -5.11, "rev-vdW-DF2": -4.81, "RPBE": -4.22}, {"member": "Cl₂", "note": "Its own record lists a doubt. Its path ends as 2 Cl (each on 1 Ge).", "r²SCAN+rVV10": -4.12, "HSE06-D3(BJ)": -4.12, "rev-vdW-DF2": -3.65, "RPBE": -3.31}, {"member": "F₂", "note": "Its own record lists a doubt. Its path ends as 2 F (each on 1 Ge).", "r²SCAN+rVV10": -7.21, "HSE06-D3(BJ)": -7.14, "rev-vdW-DF2": -6.71, "RPBE": -6.45}, {"member": "PF₃", "note": "Its own record lists a doubt. Its path ends as F (on 1 Ge) + PF₂ (on 1 Ge). It's to the lowest product found, which is at another bond or site than the path. The path's own is -0.19 eV in r²SCAN+rVV10. The lowest product found with no other bond of the gas parted is F (on 1 Ge) + PF₂ (on 1 Ge), with the surface's Ge49–Ge73 parted.", "r²SCAN+rVV10": -0.49, "HSE06-D3(BJ)": -0.6, "rev-vdW-DF2": -0.23, "RPBE": 0.16}, {"member": "SF₄", "note": "Its own record lists a doubt. Its path ends as F (on 1 Ge) + SF₃ (on 1 Ge).", "r²SCAN+rVV10": -2.27, "HSE06-D3(BJ)": -2.21, "rev-vdW-DF2": -2.06, "RPBE": -1.48}, {"member": "XeF₂", "note": "Its own record lists a doubt. Its path ends as 2 F (each on 1 Ge) + Xe (near the surface, with no covalent bond to it). That has reacted further, for -5.22 eV in r²SCAN+rVV10, and the value is to the lowest product found that hasn't. The lowest product found with no other bond of the gas parted is F (on 1 Ge) + XeF (on 1 Ge), with the surface's Ge54–Ge74 parted.", "r²SCAN+rVV10": -2.92, "HSE06-D3(BJ)": -3.0, "rev-vdW-DF2": -2.51, "RPBE": -2.16}], "agreement": {"margin": 0.03, "all methods but RPBE": {"on_each_member's_sign": {"agree": 11, "disagree": 0}, "on_each_pair's_order": {"agree": 53, "disagree": 0, "too_close_to_tell": 2}}, "all methods": {"on_each_member's_sign": {"agree": 10, "disagree": 1}, "on_each_pair's_order": {"agree": 52, "disagree": 1, "too_close_to_tell": 2}}, "HSE06-D3(BJ) against r²SCAN+rVV10": {"on_each_member's_sign": {"agree": 11, "disagree": 0}, "on_each_pair's_order": {"agree": 54, "disagree": 0, "too_close_to_tell": 1}, "mean_difference": -0.0127, "mean_absolute_difference_as_percent_of_the_mean_size": 2.5, "mean_absolute_difference_in_changes_between_members_as_percent_of_their_mean_size": 4.8}, "rev-vdW-DF2 against r²SCAN+rVV10": {"on_each_member's_sign": {"agree": 11, "disagree": 0}, "on_each_pair's_order": {"agree": 54, "disagree": 0, "too_close_to_tell": 1}, "mean_difference": 0.356, "mean_absolute_difference_as_percent_of_the_mean_size": 11.7, "mean_absolute_difference_in_changes_between_members_as_percent_of_their_mean_size": 5.3}, "RPBE against r²SCAN+rVV10": {"on_each_member's_sign": {"agree": 10, "disagree": 1}, "on_each_pair's_order": {"agree": 53, "disagree": 1, "too_close_to_tell": 1}, "mean_difference": 0.768, "mean_absolute_difference_as_percent_of_the_mean_size": 25.3, "mean_absolute_difference_in_changes_between_members_as_percent_of_their_mean_size": 8.1}}}, {"quantity": "the adsorption energy, in eV", "methods_and_checks": ["Plane-wave PAW DFT on slabs in VASP 6.6.1, with no zero-point terms. A learned potential proposed the structures, r²SCAN+rVV10 converged them, and any other method is a single point on those. This sort of step hasn't been checked against measurements. Where 17 saddles from the same search were set against experiments, mostly for small molecules on silicon and metals, r²SCAN+rVV10's energy from the gas was off by 0.38 eV on average (70% of their mean size), and too low in 16. These checks, and any counts of repeated searches, are from calculations in our DFT code, another code. The quickest 26 of 28 steps that were searched afresh in both codes had the same sort of outcome, though in one a search found only a part of the path. Their r²SCAN+rVV10 barriers and other energies differed by a mean 0.018 eV (under 2%), and by at most 0.05 eV but for two reaction energies (0.13 and 0.28 eV), whose searches probably found different products. The other 2 weren't compared. RPBE has no dispersion term, so can put a state that dispersion binds, as it does a large adsorbed molecule, far too high. The methods' agreement is therefore also counted without it."], "members": [{"member": "CF₃I", "note": "Its own record lists a doubt.", "r²SCAN+rVV10": -0.44, "HSE06-D3(BJ)": -0.5, "rev-vdW-DF2": -0.44, "RPBE": -0.06}, {"member": "CH₂F₂", "note": "Its own record lists a doubt.", "r²SCAN+rVV10": -0.21, "HSE06-D3(BJ)": -0.23, "rev-vdW-DF2": -0.2, "RPBE": 0.09}, {"member": "CH₃Cl", "note": "Its own record lists a doubt.", "r²SCAN+rVV10": -0.36, "HSE06-D3(BJ)": -0.41, "rev-vdW-DF2": -0.35, "RPBE": 0.16}, {"member": "COF₂", "note": "Its own record lists a doubt.", "r²SCAN+rVV10": -0.26, "HSE06-D3(BJ)": -0.25, "rev-vdW-DF2": -0.21, "RPBE": 0.09}, {"member": "PF₃", "note": "Its own record lists a doubt.", "r²SCAN+rVV10": -0.31, "HSE06-D3(BJ)": -0.39, "rev-vdW-DF2": -0.29, "RPBE": 0.13}, {"member": "SF₄", "note": "Its own record lists a doubt.", "r²SCAN+rVV10": -0.47, "HSE06-D3(BJ)": -0.37, "rev-vdW-DF2": -0.44, "RPBE": 0.04}, {"member": "XeF₂", "note": "Its own record lists a doubt.", "r²SCAN+rVV10": -0.37, "HSE06-D3(BJ)": -0.39, "rev-vdW-DF2": -0.37, "RPBE": 0.16}], "agreement": {"margin": 0.03, "all methods but RPBE": {"on_each_member's_sign": {"agree": 7, "disagree": 0}, "on_each_pair's_order": {"agree": 13, "disagree": 1, "too_close_to_tell": 7}}, "all methods": {"on_each_member's_sign": {"agree": 1, "disagree": 6}, "on_each_pair's_order": {"agree": 7, "disagree": 7, "too_close_to_tell": 7}}, "HSE06-D3(BJ) against r²SCAN+rVV10": {"on_each_member's_sign": {"agree": 7, "disagree": 0}, "on_each_pair's_order": {"agree": 13, "disagree": 1, "too_close_to_tell": 7}, "mean_difference": -0.0171, "mean_absolute_difference_as_percent_of_the_mean_size": 14.0, "mean_absolute_difference_in_changes_between_members_as_percent_of_their_mean_size": 59.2}, "rev-vdW-DF2 against r²SCAN+rVV10": {"on_each_member's_sign": {"agree": 7, "disagree": 0}, "on_each_pair's_order": {"agree": 18, "disagree": 0, "too_close_to_tell": 3}, "mean_difference": 0.0171, "mean_absolute_difference_as_percent_of_the_mean_size": 5.0, "mean_absolute_difference_in_changes_between_members_as_percent_of_their_mean_size": 18.3}, "RPBE against r²SCAN+rVV10": {"on_each_member's_sign": {"agree": 1, "disagree": 6}, "on_each_pair's_order": {"agree": 10, "disagree": 6, "too_close_to_tell": 5}, "mean_difference": 0.433, "mean_absolute_difference_as_percent_of_the_mean_size": 125.2, "mean_absolute_difference_in_changes_between_members_as_percent_of_their_mean_size": 96.7}}}]}